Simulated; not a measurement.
{"material": "amorphous Nd₀.₆Ga₀.₄O₀.₉₁N₀.₃₉ on InP", "family": "amorphous insulators on silicon, germanium and other cubic channels", "design": {"channel": "InP", "host": "Nd", "guest": "Ga", "share": 0.4, "nitrogen": 0.3}, "what": "one periodic stack of amorphous Nd₀.₆Ga₀.₄O₀.₉₁N₀.₃₉ and InP(001), with two interfaces", "formula": "Ga26In48Nd39N29O66P40", "method": "A stack is periodic, with two abrupt interfaces on InP(001), and has no native oxide, interlayer, hydrogen or fixed charge. Both of the channel's faces end in In. The insulator has just enough extra anions to take the electrons of the faces' cut bonds. The insulator was melted and quenched between the faces by the learned potential PET-MAD, with every mass set to 25 u, under restraints that keep the channel whole, its back bonds free of anions, the anions apart and the film unpolarised. Then r²SCAN relaxed it for up to about eight steps at one k-point, with the channel's inner planes held, and lined up the two sides by the potentials at their atoms. The insulator's edges are medians over 6 cells of the glass alone, which PET-MAD quenched and r²SCAN relaxed. They are from PBE0 with 1/ε∞ of exact exchange, in one snapshot of PET-MAD's zero-point and 300 K vibrations. The channel's edges are HSE06's at r²SCAN's lattice, with the valence edge raised as spin–orbit coupling raises r²SCAN's. The code is our DFT code, but for the channel's lattice and spin–orbit shift and the glass's ε∞, which are VASP's.", "check_against_measurements": {"summary": "This method failed its check, against internal photoemission from one group on 12 channels and photoemission from seven groups on silicon. Between channels, a change in the insulator's conduction edge over the channel's valence edge was 0.68 eV off (root mean square), where 0.5 was allowed and predicting no change gives 0.70. A change of insulator was 0.69 eV off for electrons, against 0.64, and 0.87 for holes, against 0.92. Without silica, both were about twice as far off as predicting no change. Against internal photoemission, the conduction edges of insulators other than silica lay 0.5 eV too low on silicon, on average, and 0.5 eV too high on germanium. Barriers for holes were 0.7 eV too high on average, and Al₂O₃'s and HfO₂'s on silicon 0.9 to 2.3 eV too high. Nine of the alloy channels weren't compared, SiGe among them. The channel's gap, which the barrier for electrons subtracts, is unchecked, as are the density, the permittivity and the bonds.", "properties": {}}, "known_limit": "Where our DFT code holds a lanthanide's 4f shell in the core, it uses pslibrary's PAW files with an added f projector. That projector was set by agreement with VASP, so a repeat in VASP isn't wholly independent.", "caveats": ["The potential feels no long-range field, and it sets where the ions near the interface end up, and so the interface's dipole. Melting eight pairs again in r²SCAN moved their mean barriers by up to 0.7 eV, and the standard errors leave that out.", "A stack has a gap if r²SCAN gives it over 0.3 eV at its one k-point. The others are averaged in, and the mean is unsound if they are the majority.", "The learned potential treated Nd as La. DFT has Nd with its 4f shell in the core, so the edges leave out any 4f levels.", "By our own rule, a cell is partly crystallised if its cations' strongest Bragg peak is over half a perfect crystal's. Glassy ones have 0.15 to 0.4 of it, and some lie between.", "The hybrid's gaps of these glasses can miss those of real films by about 2 eV either way. Silica's is 9.9 eV against a measured 8.9 (Afanas'ev and Stesmans, 2000)."], "this_stack": {"electron_barrier_ev": 2.235, "hole_barrier_ev": 0.002, "r2scan_gap_at_one_k_point_ev": 0.208}, "mean_of_all_stacks": {"electron_barrier_ev": 1.635, "hole_barrier_ev": 0.602, "percent_with_a_gap": 70.0}, "partly_crystallised": false, "strongest_bragg_peak_of_the_cations": 0.173, "mean_atom_of_the_channel_faces": {"bonds_to_insulator_anions": 1.75, "bonds_to_insulator_cations": 0.062, "bonds_along_the_face": 0.125, "share_with_under_four_bonds": 0.25}, "largest_force_left_ev_angstrom": 0.638, "quench_ps": 13.8, "structure_from_learned_potential": {"lattice_angstrom": [[11.81, 0.0, 0.0], [0.0, 11.81, 0.0], [0.0, 0.0, 35.754]], "sites_fractional": [["In", 0.9785, 0.9998, 0.4189], ["In", 0.2946, 0.2669, 0.4182], ["In", 0.9957, 0.4883, 0.4157], ["In", 0.2287, 0.6951, 0.4184], ["In", 0.5442, 0.0515, 0.407], ["In", 0.7728, 0.2604, 0.4137], ["In", 0.5032, 0.4728, 0.4016], ["In", 0.8224, 0.8145, 0.4186], ["P", 0.1356, 0.3668, 0.3767], ["P", 0.3795, 0.1296, 0.3703], ["P", 0.1324, 0.8723, 0.38], ["P", 0.3789, 0.6236, 0.3701], ["P", 0.6467, 0.3687, 0.3656], ["P", 0.8821, 0.1284, 0.3703], ["P", 0.6414, 0.8842, 0.3707], ["P", 0.8755, 0.6313, 0.3765], ["In", 0.0083, 0.2537, 0.3313], ["In", 0.2477, 0.9952, 0.3334], ["In", 0.0054, 0.753, 0.3341], ["In", 0.2465, 0.4965, 0.3308], ["In", 0.5035, 0.2522, 0.3286], ["In", 0.7585, 0.0092, 0.3284], ["In", 0.5068, 0.7584, 0.3296], ["In", 0.7602, 0.5127, 0.3302], ["P", 0.125, 0.125, 0.289], ["P", 0.375, 0.375, 0.289], ["P", 0.125, 0.625, 0.289], ["P", 0.375, 0.875, 0.289], ["P", 0.625, 0.125, 0.289], ["P", 0.875, 0.375, 0.289], ["P", 0.625, 0.625, 0.289], ["P", 0.875, 0.875, 0.289], ["In", 0.0, 0.0, 0.2477], ["In", 0.25, 0.25, 0.2477], ["In", 0.0, 0.5, 0.2477], ["In", 0.25, 0.75, 0.2477], ["In", 0.5, 0.0, 0.2477], ["In", 0.75, 0.25, 0.2477], ["In", 0.5, 0.5, 0.2477], ["In", 0.75, 0.75, 0.2477], ["P", 0.125, 0.375, 0.2064], ["P", 0.375, 0.125, 0.2064], ["P", 0.125, 0.875, 0.2064], ["P", 0.375, 0.625, 0.2064], ["P", 0.625, 0.375, 0.2064], ["P", 0.875, 0.125, 0.2064], ["P", 0.625, 0.875, 0.2064], ["P", 0.875, 0.625, 0.2064], ["In", 0.0, 0.25, 0.1652], ["In", 0.25, 0.0, 0.1652], ["In", 0.0, 0.75, 0.1652], ["In", 0.25, 0.5, 0.1652], ["In", 0.5, 0.25, 0.1652], ["In", 0.75, 0.0, 0.1652], ["In", 0.5, 0.75, 0.1652], ["In", 0.75, 0.5, 0.1652], ["P", 0.125, 0.125, 0.1239], ["P", 0.375, 0.375, 0.1239], ["P", 0.125, 0.625, 0.1239], ["P", 0.375, 0.875, 0.1239], ["P", 0.625, 0.125, 0.1239], ["P", 0.875, 0.375, 0.1239], ["P", 0.625, 0.625, 0.1239], ["P", 0.875, 0.875, 0.1239], ["In", 0.9938, 0.0037, 0.0791], ["In", 0.2433, 0.2528, 0.0833], ["In", 0.9919, 0.5098, 0.0829], ["In", 0.2451, 0.7569, 0.0833], ["In", 0.4952, 0.0058, 0.0828], ["In", 0.7497, 0.2485, 0.0819], ["In", 0.5029, 0.5014, 0.083], ["In", 0.7499, 0.7527, 0.0796], ["P", 0.1187, 0.3837, 0.0449], ["P", 0.3661, 0.13, 0.0425], ["P", 0.1334, 0.8853, 0.0383], ["P", 0.3849, 0.6402, 0.0454], ["P", 0.6241, 0.3761, 0.0408], ["P", 0.8606, 0.1246, 0.035], ["P", 0.6171, 0.8829, 0.0387], ["P", 0.8759, 0.6277, 0.0342], ["In", 0.9885, 0.2708, 0.0011], ["In", 0.2962, 0.9755, 0.9959], ["In", 0.0475, 0.7326, 0.9976], ["In", 0.2541, 0.518, 0.0103], ["In", 0.4683, 0.2756, 0.0015], ["In", 0.6646, 0.0519, 0.9962], ["In", 0.4514, 0.7952, 0.9981], ["In", 0.7802, 0.4488, 0.9975], ["N", 0.1956, 0.4545, 0.5754], ["Nd", 0.8764, 0.6186, 0.7566], ["O", 0.2799, 0.162, 0.4672], ["N", 0.7561, 0.9947, 0.656], ["N", 0.9494, 0.6013, 0.5988], ["O", 0.8192, 0.7803, 0.7193], ["Nd", 0.5028, 0.7046, 0.7102], ["O", 0.4951, 0.9485, 0.4526], ["Nd", 0.3253, 0.9513, 0.8737], ["O", 0.3153, 0.1453, 0.5582], ["O", 0.6439, 0.6031, 0.7545], ["Ga", 0.1304, 0.3456, 0.7566], ["Ga", 0.729, 0.8777, 0.6907], ["Nd", 0.5281, 0.0023, 0.6622], ["N", 0.6434, 0.1638, 0.4419], ["Ga", 0.8272, 0.0644, 0.8428], ["Nd", 0.8292, 0.4761, 0.9009], ["Ga", 0.1358, 0.1115, 0.4831], ["Nd", 0.0776, 0.8405, 0.8142], ["Ga", 0.2338, 0.6149, 0.5657], ["N", 0.9877, 0.433, 0.7619], ["O", 0.4901, 0.8902, 0.5329], ["Ga", 0.8231, 0.1394, 0.6595], ["N", 0.3229, 0.4878, 0.8925], ["N", 0.1086, 0.5964, 0.4436], ["O", 0.7435, 0.133, 0.5313], ["N", 0.6159, 0.9429, 0.7246], ["Ga", 0.009, 0.9271, 0.9064], ["O", 0.3565, 0.7111, 0.4624], ["Nd", 0.1738, 0.4092, 0.9334], ["Ga", 0.4211, 0.1971, 0.5902], ["O", 0.5429, 0.7025, 0.9593], ["Nd", 0.6692, 0.1449, 0.7362], ["Nd", 0.8049, 0.7301, 0.8534], ["N", 0.1429, 0.0566, 0.8335], ["O", 0.6535, 0.7552, 0.665], ["O", 0.9065, 0.9233, 0.8636], ["Ga", 0.3266, 0.6115, 0.8586], ["O", 0.495, 0.1518, 0.7666], ["O", 0.9906, 0.8227, 0.9471], ["N", 0.6196, 0.7531, 0.8216], ["N", 0.6246, 0.5691, 0.881], ["O", 0.7828, 0.2521, 0.6949], ["O", 0.415, 0.5775, 0.8139], ["O", 0.7449, 0.9745, 0.9503], ["O", 0.0705, 0.6647, 0.7793], ["Nd", 0.8046, 0.0191, 0.5864], ["O", 0.578, 0.5731, 0.4434], ["Nd", 0.5994, 0.5016, 0.8162], ["O", 0.7018, 0.556, 0.6085], ["O", 0.1267, 0.2255, 0.5217], ["Ga", 0.6435, 0.4675, 0.7279], ["O", 0.501, 0.0687, 0.5967], ["O", 0.308, 0.1252, 0.712], ["N", 0.3339, 0.3728, 0.5201], ["N", 0.5594, 0.1672, 0.9645], ["Ga", 0.8355, 0.4933, 0.5875], ["O", 0.3937, 0.5848, 0.5635], ["O", 0.1368, 0.2457, 0.9708], ["O", 0.9923, 0.5957, 0.6977], ["O", 0.3209, 0.6437, 0.6862], ["O", 0.615, 0.3853, 0.4952], ["O", 0.3963, 0.8803, 0.6906], ["Nd", 0.934, 0.27, 0.5061], ["N", 0.9995, 0.1263, 0.4588], ["N", 0.2936, 0.0519, 0.9426], ["N", 0.4585, 0.3421, 0.6026], ["Ga", 0.5635, 0.7199, 0.8731], ["O", 0.7241, 0.1972, 0.6152], ["Nd", 0.1306, 0.0552, 0.577], ["Ga", 0.3606, 0.4249, 0.5703], ["O", 0.2004, 0.6346, 0.6185], ["Nd", 0.2876, 0.8435, 0.5097], ["Ga", 0.974, 0.2798, 0.6167], ["O", 0.033, 0.4866, 0.8926], ["O", 0.8562, 0.5397, 0.8313], ["N", 0.0559, 0.1997, 0.7535], ["N", 0.5099, 0.4516, 0.6963], ["O", 0.6039, 0.6174, 0.5225], ["O", 0.4977, 0.9632, 0.9136], ["Nd", 0.9507, 0.3806, 0.693], ["Nd", 0.2801, 0.8172, 0.6406], ["N", 0.7656, 0.0772, 0.7931], ["O", 0.1633, 0.9858, 0.5116], ["N", 0.4062, 0.754, 0.864], ["Nd", 0.8358, 0.1554, 0.9239], ["Ga", 0.0823, 0.52, 0.6096], ["O", 0.2796, 0.8962, 0.5748], ["Nd", 0.7189, 0.8737, 0.7766], ["Ga", 0.4306, 0.9381, 0.5771], ["O", 0.8737, 0.6586, 0.9107], ["Nd", 0.0646, 0.505, 0.8257], ["Nd", 0.8776, 0.2771, 0.7897], ["Nd", 0.1278, 0.0811, 0.6948], ["N", 0.0247, 0.0802, 0.9168], ["O", 0.0526, 0.4404, 0.5043], ["N", 0.1463, 0.6015, 0.9705], ["Ga", 0.3478, 0.2164, 0.5114], ["O", 0.369, 0.4094, 0.9772], ["Ga", 0.0702, 0.5991, 0.4943], ["Nd", 0.3226, 0.47, 0.661], ["Nd", 0.3808, 0.9737, 0.7541], ["O", 0.978, 0.941, 0.5755], ["O", 0.1619, 0.9607, 0.7587], ["N", 0.9796, 0.176, 0.657], ["N", 0.912, 0.2089, 0.8537], ["Ga", 0.0594, 0.1525, 0.8662], ["N", 0.7059, 0.0827, 0.8776], ["O", 0.6755, 0.8104, 0.8992], ["O", 0.8899, 0.7879, 0.798], ["Nd", 0.6001, 0.709, 0.579], ["Nd", 0.5336, 0.7627, 0.4349], ["Ga", 0.1219, 0.095, 0.7848], ["Nd", 0.742, 0.736, 0.9556], ["Nd", 0.6498, 0.3496, 0.6519], ["Nd", 0.4471, 0.5272, 0.4933], ["O", 0.1733, 0.6543, 0.8479], ["Ga", 0.4469, 0.1049, 0.9313], ["O", 0.4175, 0.1611, 0.8826], ["O", 0.7562, 0.8274, 0.569], ["O", 0.8556, 0.3862, 0.6263], ["N", 0.428, 0.3622, 0.4412], ["O", 0.7087, 0.7739, 0.4608], ["O", 0.4087, 0.776, 0.7641], ["N", 0.1557, 0.693, 0.529], ["Nd", 0.5531, 0.1338, 0.8328], ["N", 0.8725, 0.3396, 0.9605], ["N", 0.2231, 0.4066, 0.7151], ["Nd", 0.3312, 0.3229, 0.8517], ["O", 0.5034, 0.1825, 0.5088], ["Nd", 0.0889, 0.6763, 0.9105], ["O", 0.7713, 0.4933, 0.6958], ["Nd", 0.9499, 0.7572, 0.5543], ["Nd", 0.6137, 0.0114, 0.4982], ["Nd", 0.823, 0.648, 0.6591], ["O", 0.6951, 0.3614, 0.7647], ["Nd", 0.1624, 0.6029, 0.7286], ["Ga", 0.548, 0.2758, 0.4644], ["O", 0.543, 0.1955, 0.6853], ["Ga", 0.4598, 0.7378, 0.8103], ["O", 0.1829, 0.9854, 0.6418], ["O", 0.9643, 0.2057, 0.5724], ["O", 0.424, 0.9842, 0.8193], ["O", 0.7079, 0.5373, 0.9537], ["Nd", 0.4071, 0.2814, 0.7285], ["Ga", 0.6506, 0.9648, 0.9067], ["Ga", 0.164, 0.1375, 0.935], ["O", 0.1288, 0.8544, 0.8817], ["O", 0.5153, 0.3293, 0.8306], ["O", 0.2031, 0.3701, 0.8031], ["O", 0.8656, 0.3865, 0.4444], ["Ga", 0.1723, 0.3769, 0.5291], ["O", 0.08, 0.3919, 0.6396], ["O", 0.1709, 0.2482, 0.8922], ["Nd", 0.658, 0.2901, 0.5522], ["Nd", 0.7474, 0.5604, 0.4848], ["Nd", 0.505, 0.5293, 0.9336], ["O", 0.9186, 0.6485, 0.5014], ["O", 0.4721, 0.8423, 0.6156], ["O", 0.8059, 0.4178, 0.543]]}, "structure_after_r2scan": {"lattice_angstrom": [[11.81, 0.0, 0.0], [0.0, 11.81, 0.0], [0.0, 0.0, 35.754]], "sites_fractional": [["In", 0.0137, 0.0192, 0.4136], ["In", 0.2949, 0.2658, 0.4221], ["In", 0.9903, 0.4667, 0.4224], ["In", 0.232, 0.663, 0.4241], ["In", 0.5302, 0.0446, 0.4086], ["In", 0.7623, 0.2483, 0.4162], ["In", 0.5136, 0.4703, 0.4083], ["In", 0.783, 0.7805, 0.4134], ["P", 0.1312, 0.3613, 0.3787], ["P", 0.374, 0.1318, 0.3707], ["P", 0.1364, 0.8657, 0.3813], ["P", 0.3816, 0.6148, 0.3736], ["P", 0.6473, 0.3669, 0.3675], ["P", 0.8758, 0.1222, 0.3713], ["P", 0.6312, 0.8793, 0.3704], ["P", 0.8847, 0.6266, 0.3773], ["In", 0.0048, 0.2498, 0.3318], ["In", 0.2452, 0.9951, 0.3335], ["In", 0.0083, 0.7578, 0.3341], ["In", 0.2439, 0.4928, 0.3323], ["In", 0.5029, 0.2524, 0.33], ["In", 0.7541, 0.0041, 0.3283], ["In", 0.5, 0.751, 0.3299], ["In", 0.7573, 0.511, 0.3309], ["P", 0.125, 0.125, 0.289], ["P", 0.375, 0.375, 0.289], ["P", 0.125, 0.625, 0.289], ["P", 0.375, 0.875, 0.289], ["P", 0.625, 0.125, 0.289], ["P", 0.875, 0.375, 0.289], ["P", 0.625, 0.625, 0.289], ["P", 0.875, 0.875, 0.289], ["In", 0.0, 0.0, 0.2477], ["In", 0.25, 0.25, 0.2477], ["In", 0.0, 0.5, 0.2477], ["In", 0.25, 0.75, 0.2477], ["In", 0.5, 0.0, 0.2477], ["In", 0.75, 0.25, 0.2477], ["In", 0.5, 0.5, 0.2477], ["In", 0.75, 0.75, 0.2477], ["P", 0.125, 0.375, 0.2064], ["P", 0.375, 0.125, 0.2064], ["P", 0.125, 0.875, 0.2064], ["P", 0.375, 0.625, 0.2064], ["P", 0.625, 0.375, 0.2064], ["P", 0.875, 0.125, 0.2064], ["P", 0.625, 0.875, 0.2064], ["P", 0.875, 0.625, 0.2064], ["In", 0.0, 0.25, 0.1652], ["In", 0.25, 0.0, 0.1652], ["In", 0.0, 0.75, 0.1652], ["In", 0.25, 0.5, 0.1652], ["In", 0.5, 0.25, 0.1652], ["In", 0.75, 0.0, 0.1652], ["In", 0.5, 0.75, 0.1652], ["In", 0.75, 0.5, 0.1652], ["P", 0.125, 0.125, 0.1239], ["P", 0.375, 0.375, 0.1239], ["P", 0.125, 0.625, 0.1239], ["P", 0.375, 0.875, 0.1239], ["P", 0.625, 0.125, 0.1239], ["P", 0.875, 0.375, 0.1239], ["P", 0.625, 0.625, 0.1239], ["P", 0.875, 0.875, 0.1239], ["In", 0.9934, 0.003, 0.079], ["In", 0.2414, 0.2545, 0.0833], ["In", 0.9955, 0.5053, 0.0813], ["In", 0.2448, 0.7567, 0.0834], ["In", 0.4965, 0.0039, 0.0834], ["In", 0.752, 0.2465, 0.081], ["In", 0.507, 0.4979, 0.0823], ["In", 0.7555, 0.7455, 0.0789], ["P", 0.1195, 0.3782, 0.0419], ["P", 0.3709, 0.1319, 0.0437], ["P", 0.13, 0.8752, 0.0365], ["P", 0.3788, 0.6345, 0.0447], ["P", 0.6264, 0.3728, 0.039], ["P", 0.8612, 0.1194, 0.0344], ["P", 0.6199, 0.8865, 0.0387], ["P", 0.8765, 0.619, 0.0318], ["In", 0.9929, 0.2571, 0.9973], ["In", 0.2692, 0.0003, 0.9991], ["In", 0.0499, 0.7165, 0.994], ["In", 0.2582, 0.5079, 0.006], ["In", 0.4736, 0.2694, 0.9993], ["In", 0.673, 0.047, 0.9928], ["In", 0.4834, 0.7668, 0.0005], ["In", 0.7835, 0.4319, 0.9926], ["N", 0.1848, 0.4415, 0.5764], ["Nd", 0.8826, 0.5847, 0.7571], ["O", 0.2783, 0.1572, 0.4699], ["N", 0.7558, 0.9612, 0.6527], ["N", 0.9364, 0.571, 0.602], ["O", 0.8239, 0.7444, 0.7163], ["Nd", 0.5037, 0.6904, 0.7113], ["O", 0.4737, 0.9388, 0.4513], ["Nd", 0.3264, 0.9255, 0.8724], ["O", 0.304, 0.131, 0.5621], ["O", 0.6532, 0.5669, 0.7573], ["Ga", 0.1343, 0.3133, 0.7568], ["Ga", 0.7334, 0.8441, 0.6884], ["Nd", 0.5398, 0.9725, 0.6601], ["N", 0.6334, 0.151, 0.4436], ["Ga", 0.8264, 0.0342, 0.841], ["Nd", 0.8397, 0.4564, 0.8962], ["Ga", 0.1382, 0.1004, 0.4871], ["Nd", 0.0874, 0.8021, 0.8106], ["Ga", 0.2232, 0.6006, 0.5684], ["N", 0.9922, 0.4018, 0.7613], ["O", 0.4803, 0.8834, 0.53], ["Ga", 0.8234, 0.1035, 0.6605], ["N", 0.3313, 0.4618, 0.8911], ["N", 0.0962, 0.5866, 0.4467], ["O", 0.7429, 0.1005, 0.531], ["N", 0.6245, 0.9109, 0.7235], ["Ga", 0.0098, 0.9036, 0.903], ["O", 0.3564, 0.688, 0.4681], ["Nd", 0.1822, 0.3903, 0.9298], ["Ga", 0.4058, 0.1799, 0.5966], ["O", 0.5568, 0.6821, 0.959], ["Nd", 0.6645, 0.1117, 0.737], ["Nd", 0.8068, 0.7063, 0.8492], ["N", 0.1535, 0.0281, 0.834], ["O", 0.6522, 0.723, 0.663], ["O", 0.9053, 0.8952, 0.8617], ["Ga", 0.3315, 0.5882, 0.8574], ["O", 0.4923, 0.1188, 0.7668], ["O", 0.9807, 0.7982, 0.9448], ["N", 0.6256, 0.741, 0.8199], ["N", 0.6332, 0.5501, 0.877], ["O", 0.7783, 0.2137, 0.6953], ["O", 0.4242, 0.5569, 0.814], ["O", 0.7514, 0.9616, 0.9486], ["O", 0.0823, 0.6297, 0.776], ["Nd", 0.8084, 0.9908, 0.5855], ["O", 0.5923, 0.5761, 0.4486], ["Nd", 0.5987, 0.4701, 0.8154], ["O", 0.6936, 0.5192, 0.6125], ["O", 0.1202, 0.2146, 0.5239], ["Ga", 0.648, 0.4322, 0.7306], ["O", 0.4862, 0.05, 0.6], ["O", 0.2961, 0.0901, 0.7142], ["N", 0.3332, 0.3587, 0.5234], ["N", 0.5566, 0.1542, 0.963], ["Ga", 0.8269, 0.4582, 0.5911], ["O", 0.3845, 0.5695, 0.5656], ["O", 0.1451, 0.2236, 0.9699], ["O", 0.9849, 0.5546, 0.6965], ["O", 0.3293, 0.6225, 0.6864], ["O", 0.6075, 0.3681, 0.4998], ["O", 0.406, 0.8556, 0.6901], ["Nd", 0.9315, 0.2458, 0.5137], ["N", 0.004, 0.1161, 0.46], ["N", 0.2952, 0.0302, 0.9429], ["N", 0.4454, 0.3249, 0.6087], ["Ga", 0.5708, 0.7034, 0.8709], ["O", 0.713, 0.1667, 0.6132], ["Nd", 0.1309, 0.0194, 0.5819], ["Ga", 0.349, 0.4087, 0.5748], ["O", 0.1836, 0.6267, 0.6198], ["Nd", 0.2774, 0.8248, 0.5137], ["Ga", 0.9728, 0.2483, 0.6188], ["O", 0.0423, 0.4626, 0.8907], ["O", 0.8659, 0.517, 0.8299], ["N", 0.0567, 0.1664, 0.7542], ["N", 0.5162, 0.413, 0.6994], ["O", 0.6093, 0.5952, 0.5295], ["O", 0.5022, 0.9392, 0.916], ["Nd", 0.9456, 0.3453, 0.694], ["Nd", 0.2893, 0.7898, 0.641], ["N", 0.7687, 0.0448, 0.7909], ["O", 0.1638, 0.973, 0.514], ["N", 0.4108, 0.7311, 0.8642], ["Nd", 0.8435, 0.137, 0.9186], ["Ga", 0.0763, 0.4978, 0.6131], ["O", 0.2802, 0.8713, 0.5765], ["Nd", 0.732, 0.8472, 0.7736], ["Ga", 0.4313, 0.9191, 0.5768], ["O", 0.8843, 0.6377, 0.905], ["Nd", 0.0714, 0.4789, 0.8227], ["Nd", 0.8818, 0.2413, 0.7881], ["Nd", 0.1209, 0.0426, 0.6967], ["N", 0.0276, 0.0564, 0.9147], ["O", 0.0455, 0.4226, 0.5037], ["N", 0.1495, 0.5873, 0.9662], ["Ga", 0.3461, 0.2011, 0.5163], ["O", 0.3761, 0.4026, 0.9747], ["Ga", 0.0593, 0.5841, 0.4979], ["Nd", 0.3505, 0.4419, 0.667], ["Nd", 0.382, 0.9463, 0.7532], ["O", 0.979, 0.9091, 0.5762], ["O", 0.163, 0.9239, 0.7599], ["N", 0.9793, 0.1434, 0.6586], ["N", 0.9144, 0.1805, 0.852], ["Ga", 0.0639, 0.1267, 0.8636], ["N", 0.705, 0.062, 0.8753], ["O", 0.6836, 0.7908, 0.8975], ["O", 0.9009, 0.7551, 0.7956], ["Nd", 0.6073, 0.6842, 0.587], ["Nd", 0.5143, 0.7566, 0.4386], ["Ga", 0.1271, 0.0623, 0.7852], ["Nd", 0.7664, 0.7179, 0.9491], ["Nd", 0.6513, 0.3158, 0.6542], ["Nd", 0.4537, 0.5137, 0.5011], ["O", 0.1775, 0.6323, 0.8461], ["Ga", 0.4489, 0.0818, 0.9302], ["O", 0.4145, 0.1292, 0.8809], ["O", 0.7549, 0.802, 0.5722], ["O", 0.8482, 0.3487, 0.6285], ["N", 0.4294, 0.359, 0.445], ["O", 0.6979, 0.824, 0.4595], ["O", 0.4112, 0.7537, 0.7639], ["N", 0.1433, 0.6789, 0.5313], ["Nd", 0.5494, 0.1042, 0.8314], ["N", 0.8736, 0.318, 0.9563], ["N", 0.2348, 0.3756, 0.7178], ["Nd", 0.3334, 0.297, 0.8512], ["O", 0.5007, 0.1632, 0.5115], ["Nd", 0.0871, 0.6537, 0.9067], ["O", 0.7704, 0.4524, 0.6968], ["Nd", 0.9407, 0.7269, 0.5593], ["Nd", 0.6132, 0.9876, 0.4957], ["Nd", 0.8196, 0.6076, 0.6615], ["O", 0.7019, 0.3247, 0.7666], ["Nd", 0.1586, 0.5649, 0.723], ["Ga", 0.5402, 0.2605, 0.4691], ["O", 0.5384, 0.1578, 0.6849], ["Ga", 0.4651, 0.7186, 0.8098], ["O", 0.1789, 0.9491, 0.6434], ["O", 0.9608, 0.1686, 0.5747], ["O", 0.4233, 0.954, 0.819], ["O", 0.7198, 0.5209, 0.9483], ["Nd", 0.4057, 0.2399, 0.7269], ["Ga", 0.6543, 0.9452, 0.9057], ["Ga", 0.1652, 0.1186, 0.9319], ["O", 0.1325, 0.8299, 0.881], ["O", 0.5135, 0.2989, 0.8291], ["O", 0.2006, 0.3372, 0.8055], ["O", 0.8528, 0.3751, 0.4474], ["Ga", 0.1691, 0.3652, 0.5297], ["O", 0.0698, 0.3641, 0.6407], ["O", 0.1754, 0.2265, 0.8912], ["Nd", 0.651, 0.2472, 0.5556], ["Nd", 0.7448, 0.5162, 0.4937], ["Nd", 0.5147, 0.5149, 0.9284], ["O", 0.9054, 0.6268, 0.5041], ["O", 0.4767, 0.8186, 0.6137], ["O", 0.8019, 0.3802, 0.5455]]}, "definitions": "The barrier for holes is the channel's valence edge less the insulator's, and that for electrons is the insulator's conduction edge less the channel's. By our own rule, the glass's valence edge passes over one filled level for every 20 anions, which in oxides usually puts it 0.2 to 0.7 eV under the highest, and with nitrogen can put it further. Its conduction edge passes over up to as many empty levels that are spread over fewer than ten atoms.", "run_times": ["r²SCAN and HSE06 on the channel's crystal in our DFT code (8 atoms): 28 s on 16 vCPUs (AMD EPYC).", "melt, quench and vibrations of the glass with PET-MAD, 6 runs (104 atoms): 2,461 to 2,676 s each on 4 vCPUs (AMD EPYC).", "r²SCAN relaxation of the glass in our DFT code, 6 runs (104 atoms): 137 to 1,265 s each on 16 vCPUs (AMD EPYC, Intel Xeon).", "levels of the glass in our DFT code, once with HSE06 and twice with dielectric-dependent PBE0, 6 runs (104 atoms): 295 to 627 s each on 16 vCPUs (AMD EPYC, Intel Xeon).", "melt and quench of the insulator on the channel with PET-MAD, 10 runs (248 atoms): 745 to 1,504 s each on 16 vCPUs (AMD EPYC, Intel Xeon).", "r²SCAN relaxation of the stack in our DFT code, 10 runs (248 atoms): 373 to 934 s each on 16 vCPUs (AMD EPYC, Intel Xeon)."]}